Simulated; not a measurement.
{"formula": "C10H8Cl2O3", "space_group": "Cc", "property": "effective masses", "method": {"name": "r²SCAN+rVV10 without spin–orbit coupling or phonons, as the bare bands' conductivity masses, averaged over each edge's carriers at 300 K", "program": "The DFT code and BoltzTraP2 26.3.1"}, "notes": ["A carrier's mass is the harmonic mean over directions.", "The distance to the next band is the least at one k-point, among the states within 0.1 eV of the edge.", "Values are capped at 50 mₑ. A heavier mass is only rough, and the interpolation's noise can make it far too light.", "Coordinates of k are in the reciprocal axes of the conventional cell.", "The remaining notes are on the crystal's structure and ground state.", "In a crystal of molecules, the gap in r²SCAN+rVV10 was typically 35 to 45% narrower than by G₀W₀ in our tests."], "values": {"electron_mass_mₑ": 7.2, "electron_masses_by_direction_mₑ": {"along b": 2.9, "along c": 13, "normal to the bc plane": "over 50"}, "electron_density_of_states_mass_mₑ": 8.0, "effective_density_of_conduction_states_at_300_K_per_cm3": 5.6e+20, "conduction_bottom_at": "zone-boundary point k = (0.5, 0.5, 0)", "distance_to_the_next_conduction_band_eV": 0.0, "hole_mass_mₑ": 5.3, "hole_masses_by_direction_mₑ": {"along b": 1.9, "at 2° from c": 20, "at 2° from the normal to the bc plane": "over 50"}, "hole_density_of_states_mass_mₑ": 7.3, "effective_density_of_valence_states_at_300_K_per_cm3": 4.9e+20, "valence_top_at": "zone-boundary point k = (1, 0, 0)", "distance_to_the_next_valence_band_eV": 0.0}, "structure": {"cell": {"a": 15.704, "b": 3.646, "c": 17.952, "beta": 108.72}, "sites": [["C", "4a", 0, 0.0231, 0], ["C", "4a", 0.0381, 0.0786, 0.9413], ["C", "4a", 0.0521, 0.0928, 0.0773], ["C", "4a", 0.1272, 0.1954, 0.9576], ["C", "4a", 0.1399, 0.2165, 0.0963], ["C", "4a", 0.1613, 0.2441, 0.891], ["C", "4a", 0.1768, 0.2649, 0.0364], ["C", "4a", 0.2446, 0.138, 0.8907], ["C", "4a", 0.2697, 0.1976, 0.8217], ["C", "4a", 0.3798, 0.1415, 0.7597], ["H", "4a", -0.0013, 0.025, 0.8808], ["H", "4a", 0.1317, 0.4056, 0.7868], ["H", "4a", 0.1787, 0.2801, 0.1564], ["H", "4a", 0.2907, 0.0032, 0.941], ["H", "4a", 0.3342, -0.006, 0.2082], ["H", "4a", 0.3795, 0.4342, 0.7478], ["H", "4a", 0.4475, 0.0315, 0.7746], ["H", "4a", 0.4315, 0.4263, 0.986], ["O", "4a", 0.1014, 0.3924, 0.8282], ["O", "4a", 0.2212, 0.3486, 0.761], ["O", "4a", 0.3523, 0.0771, 0.8278], ["Cl", "4a", 0.0078, 0.0263, 0.153], ["Cl", "4a", 0.286, 0.4311, 0.0646]], "relaxed_in": "r²SCAN+rVV10", "starting_structure": "a measured one from the Crystallography Open Database"}, "ground_state": {"method": "r²SCAN+rVV10", "program": "dft", "energy_above_hull_meV_per_atom": 261, "magnetic_order": "none"}, "notes_on_the_results": {"notes": ["Electrons, whose edge lies at the zone-boundary point k = (0.5, 0.5, 0): 2.93 mₑ along b, 13.0 along c and 2100 normal to the bc plane, with a harmonic mean of 7.16. Their density-of-states mass, with all bands and valleys, is 7.96 mₑ. At the edge's own wavevector, the next band lies 0.05 eV higher. Among the states within 0.1 eV of the edge, that vertical distance falls to zero.", "Holes, whose edge lies at the zone-boundary point k = (1, 0, 0): 1.93 mₑ along b, 20.5 at 2° from c and 710 at 2° from the normal to the bc plane, with a harmonic mean of 5.28. Their density-of-states mass, with all bands and valleys, is 7.26 mₑ. At the edge's own wavevector, the next band lies 0.04 eV lower. Among the states within 0.1 eV of the edge, that vertical distance falls to zero.", "The remaining notes are on the crystal's structure and ground state.", "Its volume ends 7% smaller than in the measured structure from which it began. The calculation leaves out thermal and zero-point expansion."], "on_the_method": {"known_error": "We have no test on crystals of molecules or on bands as narrow as its electrons' and holes', whose masses depend strongly on the functional, and whose real carriers often hop as small polarons."}}, "run_times": {"this_property": ["r²SCAN+rVV10 single point with band energies, 4 runs (46 atoms, 40 k-points): from 20 s (bands at 43 k-points) to 2.4 min (bands at 157 k-points) on 16 vCPUs, summing to 4.7 min.", "BoltzTraP2, band interpolation and Boltzmann transport (46 atoms, 4 bands, 160 irreducible k-points): 4 s on 4 vCPUs (Intel Xeon).", "Together these used 75 vCPU-minutes."]}}